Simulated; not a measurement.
{"formula": "HfAg", "space_group": "P4/nmm", "property": "surface energy and work function", "of": {"face": "(0 0 1)", "termination": "Ag, with Hf at 1.61 Å beneath it as cut"}, "method": {"name": "r²SCAN on a slab", "program": "dft", "known_error": "In our r²SCAN tests, work functions were 0.2 eV too low on average and up to 0.7 (37 faces of 16 crystals), and five elements' mean surface energies within 21% of measurement; compounds' are untested."}, "notes": ["The surface stress is rough: in our test on one face of a metal, it went from 0.8 to 1.9 N/m with the mesh and the thickness.", "The cut breaks 34.1 Ag–Ag (2.85 Å) and 17.1 Hf–Ag (3.12 Å) bonds per nm², for the two new faces together.", "The slab is bare and stoichiometric. A learned potential (PET-OMat) chose its cut and starting positions, from which r²SCAN relaxed it. A reconstruction may have been missed, and no other thickness was tried.", "The values leave out spin–orbit coupling."], "values": {"surface_energy_J_per_m2": 1.29, "work_function_eV": 4.16, "tensile_surface_stress_averaged_over_directions_N_per_m": 3.3, "outer_atoms_move_out_from_slab_middle_A": {"Ag": 0.07}}, "structure": {"origin_choice": 2, "cell": {"a": 3.423, "c": 6.592}, "sites": [["Hf", "2c", 0.25, 0.25, 0.1415], ["Ag", "2c", 0.25, 0.25, 0.6145]], "relaxed_in": "r²SCAN", "starting_structure": "a calculated one from the Materials Project", "slab": {"atoms": 8, "thickness_A": 13.2, "surface_cell": {"a": 3.42, "b": 3.42, "gamma": 90.0}}}, "ground_state": {"method": "r²SCAN", "program": "dft", "energy_above_hull_meV_per_atom": 0, "magnetic_order": "none"}, "run_times": {"this_property": ["The learned potential PET-OMat, first guess at the structure, which DFT may not use (4 atoms): 10 s on 4 vCPUs (AMD EPYC).", "The learned potential PET-OMat, screening and relaxations of candidate slabs, 3 runs (at most 112 atoms): from 23 s (1 face) to 2.1 min (14 faces) on 16 vCPUs (AMD EPYC), summing to 3.0 min.", "r²SCAN relaxation in a fixed cell (8 atoms, 121 k-points, cell with vacuum, 4 steps): 18 s on 4 vCPUs (AMD EPYC).", "r²SCAN relaxation in a fixed cell, 4 runs (cell with vacuum): from 41 s (20 atoms, 66 k-points, 6 steps) to 3.5 min (40 atoms, 33 k-points, 5 steps) on 16 vCPUs (AMD EPYC), summing to 8.1 min.", "r²SCAN single point, 6 runs: from 25 s (8 atoms, 256 k-points, cell with vacuum) to 75 s (8 atoms, 1,408 k-points) on 4 vCPUs (AMD EPYC), summing to 4.4 min.", "r²SCAN single point, 4 runs (cell with vacuum): from 38 s (20 atoms, 144 k-points) to 3.2 min (40 atoms, 80 k-points) on 16 vCPUs (AMD EPYC), summing to 7.7 min.", "Together these used 5.3 vCPU-hours.", "These runs were for 5 cuts of its faces together."]}}